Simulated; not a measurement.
{"formula": "NiBSe3", "space_group": "C2/m", "property": "dielectric response", "method": {"name": "r²SCAN perturbation theory for the field, and r²SCAN+rVV10 finite displacements for the vibrations, at 0 K", "program": "dft", "known_error": "In our tests against measurements, in r²SCAN, electronic permittivities were typically 5% off (81 crystals)."}, "caution": "Some of these results are doubtful; see the notes after them.", "values": {"static_permittivity": null, "electronic_permittivity": null, "ionic_permittivity": null, "refractive_index": null, "principal_refractive_indices": null, "birefringence": null, "reflectance_below_the_gap": null, "electronic_polarisability_Å3_per_formula_unit": null, "static_permittivity_tensor": null, "electronic_permittivity_tensor": null, "born_charges_e": null, "infrared_active_frequencies_cm-1": null, "permittivity_that_each_adds": null, "other_optical_frequencies_cm-1": null, "highest_polar_longitudinal_frequency_cm-1": null}, "structure": {"cell": {"a": 5.802, "b": 10.04, "c": 6.479, "beta": 107.37}, "sites": [["Ni", "4g", 0, 0.1666, 0], ["B", "4i", 0.4543, 0, 0.8637], ["Se", "4i", 0.2383, 0, 0.2329], ["Se", "8j", 0.2473, 0.3298, 0.2311]], "relaxed_in": "r²SCAN+rVV10", "starting_structure": "a calculated one, made by putting other elements into a structure from the Materials Project or the Crystallography Open Database and relaxing it with the learned potential PET-OMat"}, "ground_state": {"method": "r²SCAN+rVV10", "program": "dft", "energy_above_hull_meV_per_atom": 27, "magnetic_order": "none"}, "notes_on_the_results": {"notes": ["The numbers that follow are only as calculated, and are too unsure to count as results. In r²SCAN+rVV10 the least direct gap is only 0.24 eV, under our limit of 0.3 eV, below which the response to a field may not be converged.", "Electronic permittivity ε∞, with the ions held: 23.69 along b, and from 11.02 to 24.55 in the plane of a and c, with a mean of 19.75. Well below the gap and above the vibrations, the mean gives a refractive index of 4.444, and the birefringence is 1.635. Light that passes straight through the layers has indices of 4.867 and 4.954, which differ by 0.087. The least direct gap is only 0.24 eV in r²SCAN+rVV10, whose gaps are usually too narrow, so the electronic permittivity and the figures that grow with it may be too large. In our tests r²SCAN's ε∞ was 7% above measurement in GaAs, but 29% in Cu₂O, whose band edge has d states.", "Born charges in e, as means over directions: Ni +0.09 (principal values −0.46, +0.32 and +0.42), B −0.06 (principal values −0.35, +0.08 and +0.10), Se1 −0.15 (principal values −0.82, −0.12 and +0.48), Se2 +0.06 (principal values −0.55, +0.05 and +0.68).", "Static permittivity, with the ions free and the cell held: 24.0 along b, and from 11.1 to 25.0 in the plane of a and c, with a mean of 20.1. For a field straight across the layers the static permittivity is 11.1. Of the 0.30 that the ions add to the mean permittivity, 0.15 comes from the vibration at 159 cm⁻¹ (kinetic energy 99% Se) and 0.10 from that at 160 cm⁻¹ (99% Se). The polar vibrations' mean frequency, weighted by what each adds and taken over inverse squares, is 168 cm⁻¹.", "Optical vibrations at Γ, without the longitudinal shift, run from 127 to 886 cm⁻¹, and number 27. The lowest optical vibration's kinetic energy is 77% Se and 23% Ni, and the highest one's 100% B. With the field that a long polar wave brings, the polar vibrations reach 583 cm⁻¹ at most, so the highest frequency is still the 886 of one that isn't polar.", "The remaining notes are on the crystal's structure and ground state.", "In r²SCAN+rVV10, a gap as narrow as this crystal's is often half the real one, or less."]}, "run_times": {"this_property": ["r²SCAN+rVV10 finite-difference Γ-point phonons with their ground state (10 atoms, 245 k-points): 3.3 min on 16 vCPUs (Intel Xeon).", "r²SCAN DFPT permittivity and Born charges with their ground state (10 atoms, 245 k-points, further k-points of its own for the field's response): 1.9 min on 16 vCPUs (Intel Xeon).", "Together these used 84 vCPU-minutes."]}}